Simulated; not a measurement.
{"formula": "BeH2", "space_group": "Ibam", "property": "relaxed structure and ground state", "method": {"name": "r²SCANh", "program": "dft", "in_general": "The crystal is relaxed with density functional theory in a plane-wave PAW code, using r²SCANh, a hybrid of r²SCAN with a tenth of exact exchange, with spin. DFT starts from a learned potential's guess (PET-MAD or PET-OMat) where that lies near the starting structure, and from the starting structure too where the guess goes far. A few collinear magnetic orders are tried wherever a moment survives, and the relaxation keeps the starting symmetry unless such an order lowers it. All this is at 0 K, for perfectly ordered crystals, without zero-point energy, spin–orbit coupling, a Hubbard U or long-range dispersion forces. Here r²SCAN relaxes each crystal first and searches its magnetic orders. r²SCANh then relaxes it again on a coarser k-mesh, and its energy is corrected to the usual mesh by the change that r²SCAN shows between the two. That leaves an error of about 2 meV per atom in an insulator, and up to 20 in a metal. Where both functionals give a crystal no moments and a gap of over 0.15 eV, and r²SCAN shows that the coarser mesh displaces its structure, that is corrected in the same way."}, "structure": {"cell": {"a": 4.102, "b": 8.948, "c": 7.631}, "sites": [["Be", "4a", 0, 0, 0.25], ["Be", "8j", 0.1226, 0.1681, 0], ["H", "8j", 0.2224, 0.8108, 0], ["H", "16k", 0.2248, 0.0882, 0.1517]], "relaxed_in": "r²SCANh", "starting_structure": "a measured one from the Crystallography Open Database", "before_relaxation": {"space_group": "Ibam", "cell": {"a": 4.16, "b": 9.082, "c": 7.707}, "sites": [["Be", "4a", 0, 0, 0.25], ["Be", "8j", 0.1253, 0.1699, 0], ["H", "8j", 0.2177, 0.8055, 0], ["H", "16k", 0.1949, 0.0895, 0.1515]]}}, "values": {"volume_Å3_per_atom": 7.78, "density_g_per_cm3": 0.78, "formation_energy_eV_per_atom": -0.095, "band_gap_eV": 6.72, "least_direct_gap_eV": 6.72, "magnetic_order": "none"}, "measured": ["Measured at an unlisted temperature: a = 4.160 Å, b = 9.082 Å and c = 7.707 Å (Smith et al., Solid State Communications 67, 491, 1988; COD 1540992). The relaxed volume is 3.8% smaller. In the measured cell, the relaxed fractional coordinates put every atom but H within 0.02 Å of its measured place, and every H within 0.13 Å. A measured place of H is often rough, above all where it was found with X-rays, which hardly see H and put it too near the atom that it is bonded to."], "notes_on_the_results": {"notes": ["Relaxed BeH₂: space group Ibam, 18 atoms in the primitive cell, 7.78 Å³ per atom, 0.78 g/cm³", "Neighbours: Be1 has 4 H at 1.43 Å [BeH₄ tetrahedron, angles 99 to 117°]. Be2 has 4 H (2 at 1.42 and 2 at 1.43 Å) [BeH₄ tetrahedron]. H1 has 2 Be at 1.43 Å (124° apart). H2 has 2 Be at 1.42 and 1.43 Å (121° apart). The shortest Be–Be distance is 2.48 Å.", "Formation energy: −0.095 eV per atom, from hcp Be (space group P6_3/mmc) and H₂ molecules.", "Magnetism: no moments.", "r²SCAN had relaxed the crystal to 7.79 Å³ per atom.", "Band gap (r²SCANh): 6.72 eV, direct, at the zone-boundary point k = (0, 1, 0). On this structure r²SCAN's gap is 6.01 eV, and direct. Here k is in the reciprocal axes of the conventional cell."]}, "run_times": {"this_calculation": ["r²SCAN single point, 4 runs (18 atoms): from 3 s (24 k-points) to 11 s (288 k-points) on 4 vCPUs, summing to 29 s.", "r²SCAN relaxation (18 atoms, 81 k-points, 6 steps): 8 s on 4 vCPUs (Intel Xeon).", "r²SCANh relaxation (18 atoms, 24 k-points, 4 steps): 8 s on 16 vCPUs (AMD EPYC).", "r²SCAN single point with band energies, 3 runs (18 atoms, 81 k-points): from 4 s (bands at 76 k-points) to 5 s (bands at 26 k-points) on 4 vCPUs (AMD EPYC), summing to 13 s.", "r²SCANh single point with band energies (18 atoms, 45 k-points, bands at 5 k-points): 9 s on 16 vCPUs (Intel Xeon).", "Together these used 7.9 vCPU-minutes."]}}